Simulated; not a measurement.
{"material": "amorphous Dy₀.₇Hf₀.₃O₁.₆₅ on monolayer MoS₂", "family": "amorphous insulators on monolayer channels", "design": {"channel": "MoS2", "host": "Dy", "guest": "Hf", "share": 0.3, "nitrogen": 0}, "what": "one periodic stack of amorphous Dy₀.₇Hf₀.₃O₁.₆₅ and monolayer MoS₂, with two interfaces", "formula": "Dy28Hf12Mo12H8O70S24", "method": "A stack is periodic, with one perfect trigonal prismatic sheet of 12 formula units between the two faces of a film of the insulator. The film was melted and quenched alone by the learned potential PET-MAD, with every mass set to 25 u, and four hydrogens on each face, which extra anions balance (two H₂O in an oxide). Restraints kept it within 21 Å, the anions apart, and each hydrogen on an anion near its face. That potential, with D3's dispersion, laid the sheet on the film and set the stack's height. Then r²SCAN+rVV10 relaxed its atoms for up to about eight steps at Γ, and r²SCAN at one other k-point lined up the sheet and the film's middle by the potentials at their atoms. The insulator's edges are medians over 6 cells of the glass alone, which PET-MAD quenched and r²SCAN relaxed. They are from PBE0 with 1/ε∞ of exact exchange, in one snapshot of PET-MAD's zero-point and 300 K vibrations. The sheet is cut from the 2H crystal, as r²SCAN+rVV10 relaxes that. Its edges are the free sheet's in HSE06, each moved as spin–orbit coupling moves r²SCAN's. The code is our DFT code, but for the crystal, the spin–orbit shifts and the glass's ε∞, which are VASP's.", "check_against_measurements": {"summary": "This method failed its check, against 20 barriers for holes by photoemission on MoS₂ and WS₂ of one or more layers. A change of insulator was 1.31 eV off (root mean square), where 0.5 was allowed and predicting no change gives 1.28. The values were 1.0 eV off, and the worst, one each of TiO₂ and ZnO, 2.5 eV. Three changes of channel on silica were 0.95 eV off, against 0.57. Six conduction edges by internal photoemission were from 0.4 eV too low to 1.4 eV too high. These figures are from before hydrogen was tethered to the anions in the melt. The channel's gap, which the barrier for electrons subtracts, is unchecked, as are the density, the permittivity and the bonds.", "properties": {}}, "known_limit": "Where our DFT code holds a lanthanide's 4f shell in the core, it uses pslibrary's PAW files with an added f projector. That projector was set by agreement with VASP, so a repeat in VASP isn't wholly independent.", "caveats": ["The barriers rest on the dipoles of the film's faces, which the potential and the assumed amount of hydrogen set, and the standard errors leave that out. The potential feels no long-range field, and nothing keeps a film unpolarised. So a stack's barriers are for the film's middle, between faces whose own can differ by 2 eV. An insulator that is grown on a sheet may meet it quite differently, and its screening of the sheet's gap isn't included.", "A stack has a gap if r²SCAN gives it over 0.3 eV at its one k-point. The others are averaged in, and the mean is unsound if they are the majority.", "The learned potential treated Dy as Y. DFT has Dy with its 4f shell in the core, so the edges leave out any 4f levels.", "By our own rule, a cell is partly crystallised if its cations' strongest Bragg peak is over half a perfect crystal's. Glassy ones have 0.15 to 0.4 of it, and some lie between.", "The hybrid's gaps of these glasses can miss those of real films by about 2 eV either way. Silica's is 9.9 eV against a measured 8.9 (Afanas'ev and Stesmans, 2000).", "The quick quench leaves defects in some films, such as molecules of water, or silicon with under four anions."], "this_stack": {"electron_barrier_ev": 3.432, "hole_barrier_ev": 0.35, "r2scan_gap_at_one_k_point_ev": 1.232}, "mean_of_all_stacks": {"electron_barrier_ev": 3.273, "hole_barrier_ev": 0.509, "percent_with_a_gap": 100.0}, "partly_crystallised": false, "strongest_bragg_peak_of_the_cations": 0.294, "closest_pair_across_without_hydrogen": {"atoms": "S–O", "angstrom": 2.92}, "hydrogens_on_no_anion": 0, "oxygens_with_two_or_more_hydrogens": 0, "quench_ps": 14.1, "structure_from_learned_potential": {"lattice_angstrom": [[11.0, 0.0, 0.0], [-5.5, 9.526, 0.0], [0.0, 0.0, 25.895]], "sites_fractional": [["Mo", 0.1715, 0.6642, 0.0541], ["S", 0.8389, 0.3307, 0.9955], ["S", 0.842, 0.3349, 0.1156], ["Mo", 0.3386, 0.9974, 0.0551], ["S", 0.005, 0.6655, 0.9946], ["S", 0.006, 0.6646, 0.1149], ["Mo", 0.1728, 0.1651, 0.0547], ["S", 0.8412, 0.8342, 0.995], ["S", 0.8389, 0.8309, 0.1151], ["Mo", 0.3375, 0.497, 0.0531], ["S", 0.0057, 0.165, 0.9952], ["S", 0.0078, 0.1669, 0.1155], ["Mo", 0.5059, 0.8321, 0.0547], ["S", 0.1704, 0.4971, 0.994], ["S", 0.1741, 0.4996, 0.1143], ["Mo", 0.5062, 0.3333, 0.0538], ["S", 0.1715, 0.9966, 0.9953], ["S", 0.1726, 0.9982, 0.1153], ["Mo", 0.674, 0.6653, 0.0538], ["S", 0.3385, 0.3302, 0.9936], ["S", 0.3403, 0.3341, 0.1137], ["Mo", 0.8412, 0.9994, 0.056], ["S", 0.5067, 0.6664, 0.994], ["S", 0.5044, 0.6621, 0.1121], ["Mo", 0.6747, 0.1673, 0.0569], ["S", 0.3406, 0.8333, 0.9942], ["S", 0.3379, 0.8296, 0.1144], ["Mo", 0.8399, 0.4988, 0.0547], ["S", 0.5088, 0.1645, 0.9957], ["S", 0.5044, 0.1674, 0.1148], ["Mo", 0.0052, 0.8306, 0.0553], ["S", 0.674, 0.4989, 0.994], ["S", 0.6724, 0.4987, 0.114], ["Mo", 0.0066, 0.3321, 0.0552], ["S", 0.6757, 0.0033, 0.9976], ["S", 0.6723, 0.9977, 0.116], ["Hf", 0.6342, 0.1441, 0.7376], ["O", 0.7605, 0.3148, 0.4704], ["Dy", 0.8584, 0.3579, 0.6453], ["Dy", 0.827, 0.4909, 0.5319], ["Dy", 0.4967, 0.1874, 0.4675], ["O", 0.6896, 0.7812, 0.6536], ["O", 0.2433, 0.256, 0.5807], ["O", 0.3416, 0.8797, 0.8459], ["Hf", 0.14, 0.5484, 0.4488], ["Dy", 0.1808, 0.854, 0.4938], ["O", 0.4071, 0.1212, 0.6329], ["Dy", 0.1511, 0.1928, 0.4571], ["O", 0.5888, 0.7871, 0.7875], ["O", 0.7523, 0.4768, 0.6174], ["O", 0.5145, 0.6847, 0.5287], ["O", 0.3806, 0.8026, 0.6111], ["O", 0.0453, 0.7481, 0.8438], ["O", 0.8251, 0.3205, 0.7323], ["O", 0.2484, 0.5264, 0.6186], ["Hf", 0.0524, 0.4527, 0.326], ["O", 0.2188, 0.6181, 0.3796], ["Dy", 0.1815, 0.0351, 0.5919], ["O", 0.4452, 0.947, 0.7272], ["Dy", 0.2381, 0.3361, 0.6633], ["O", 0.2407, 0.5615, 0.2873], ["O", 0.3556, 0.0367, 0.5366], ["Hf", 0.7641, 0.1535, 0.5079], ["Dy", 0.4818, 0.6706, 0.6118], ["O", 0.9184, 0.5216, 0.3169], ["O", 0.9849, 0.4038, 0.4001], ["Dy", 0.8587, 0.8306, 0.3979], ["O", 0.1888, 0.8387, 0.6753], ["Dy", 0.5162, 0.0462, 0.8839], ["O", 0.7409, 0.6077, 0.4261], ["O", 0.1833, 0.4125, 0.4821], ["O", 0.1509, 0.7894, 0.233], ["O", 0.7266, 0.8742, 0.456], ["O", 0.0232, 0.7797, 0.3759], ["O", 0.777, 0.6772, 0.5401], ["O", 0.9498, 0.9438, 0.6059], ["O", 0.5512, 0.7681, 0.2222], ["O", 0.5699, 0.0181, 0.4804], ["Dy", 0.7664, 0.9818, 0.8247], ["Hf", 0.3259, 0.0403, 0.7045], ["O", 0.705, 0.9833, 0.5642], ["Hf", 0.5129, 0.805, 0.4726], ["Hf", 0.3692, 0.5837, 0.3531], ["Dy", 0.8514, 0.7133, 0.6249], ["O", 0.7595, 0.6497, 0.2346], ["O", 0.8996, 0.8979, 0.8009], ["O", 0.1874, 0.1122, 0.6849], ["Dy", 0.3944, 0.7869, 0.7835], ["Hf", 0.2015, 0.9607, 0.3626], ["O", 0.357, 0.0984, 0.8886], ["Dy", 0.2675, 0.0207, 0.243], ["O", 0.1728, 0.621, 0.7799], ["Dy", 0.9679, 0.7291, 0.2829], ["O", 0.9602, 0.2112, 0.8198], ["O", 0.3896, 0.3176, 0.4407], ["O", 0.1952, 0.966, 0.7701], ["Dy", 0.0644, 0.0928, 0.7611], ["O", 0.0873, 0.7741, 0.5779], ["Hf", 0.6303, 0.6984, 0.2806], ["O", 0.501, 0.2098, 0.7334], ["O", 0.5074, 0.7609, 0.3169], ["O", 0.086, 0.9589, 0.2933], ["O", 0.4688, 0.6452, 0.4232], ["O", 0.9849, 0.2676, 0.299], ["O", 0.0013, 0.6063, 0.4716], ["O", 0.5187, 0.5203, 0.322], ["O", 0.8422, 0.0181, 0.7279], ["Hf", 0.2012, 0.9548, 0.847], ["O", 0.0746, 0.9879, 0.5034], ["Dy", 0.7448, 0.7827, 0.7378], ["O", 0.4505, 0.9976, 0.2201], ["Dy", 0.8199, 0.4681, 0.4], ["Dy", 0.1071, 0.3559, 0.5616], ["O", 0.6745, 0.1156, 0.6615], ["Dy", 0.3506, 0.7834, 0.2605], ["Dy", 0.0584, 0.7234, 0.742], ["O", 0.8715, 0.6983, 0.7086], ["O", 0.3077, 0.9079, 0.3164], ["Dy", 0.8217, 0.0295, 0.6441], ["Dy", 0.0365, 0.4027, 0.7619], ["O", 0.5954, 0.3085, 0.3877], ["Hf", 0.1656, 0.6715, 0.6221], ["O", 0.2968, 0.0154, 0.4309], ["O", 0.1666, 0.3231, 0.7411], ["O", 0.4638, 0.4743, 0.6451], ["O", 0.7229, 0.2409, 0.5673], ["Dy", 0.5724, 0.55, 0.4796], ["Hf", 0.4407, 0.3367, 0.364], ["Dy", 0.5155, 0.0213, 0.5921], ["O", 0.0613, 0.0583, 0.3899], ["O", 0.0442, 0.5552, 0.6829], ["O", 0.9518, 0.1639, 0.5079], ["Dy", 0.8528, 0.9091, 0.5276], ["O", 0.1446, 0.1136, 0.8462], ["O", 0.3232, 0.1657, 0.3254], ["O", 0.9929, 0.2525, 0.6356], ["O", 0.3014, 0.7412, 0.4786], ["O", 0.2576, 0.3676, 0.3602], ["O", 0.5742, 0.3795, 0.5232], ["O", 0.0075, 0.4901, 0.5764], ["Dy", 0.5223, 0.3444, 0.6048], ["O", 0.6268, 0.9179, 0.8929], ["Dy", 0.1109, 0.175, 0.3101], ["O", 0.8013, 0.8004, 0.319], ["O", 0.2135, 0.193, 0.2311], ["O", 0.6387, 0.0889, 0.8126], ["H", 0.2024, 0.2412, 0.2022], ["H", 0.741, 0.6008, 0.2021], ["H", 0.5466, 0.0477, 0.209], ["H", 0.5736, 0.7703, 0.1863], ["H", 0.2267, 0.1878, 0.863], ["H", 0.6086, 0.8423, 0.916], ["H", 0.0283, 0.2218, 0.8457], ["H", 0.0764, 0.6839, 0.8541]]}, "structure_after_r2scan": {"lattice_angstrom": [[11.0, 0.0, 0.0], [-5.5, 9.526, 0.0], [0.0, 0.0, 25.895]], "sites_fractional": [["Mo", 0.2323, 0.6343, 0.057], ["S", 0.9005, 0.3018, 0.9962], ["S", 0.9002, 0.3015, 0.1171], ["Mo", 0.3993, 0.9687, 0.0568], ["S", 0.0666, 0.6356, 0.9967], ["S", 0.0659, 0.6335, 0.1179], ["Mo", 0.2336, 0.1355, 0.0567], ["S", 0.9018, 0.8025, 0.9971], ["S", 0.9001, 0.8006, 0.1182], ["Mo", 0.4, 0.4682, 0.0565], ["S", 0.0664, 0.1341, 0.9965], ["S", 0.0677, 0.136, 0.1174], ["Mo", 0.5669, 0.8019, 0.0573], ["S", 0.233, 0.4683, 0.9965], ["S", 0.2334, 0.4677, 0.1172], ["Mo", 0.5663, 0.3026, 0.0559], ["S", 0.231, 0.9668, 0.997], ["S", 0.2339, 0.9698, 0.1179], ["Mo", 0.7341, 0.6355, 0.0567], ["S", 0.3989, 0.3018, 0.9958], ["S", 0.4009, 0.3023, 0.1169], ["Mo", 0.9015, 0.9681, 0.0579], ["S", 0.5673, 0.636, 0.9964], ["S", 0.5668, 0.6333, 0.1167], ["Mo", 0.7343, 0.1352, 0.0565], ["S", 0.3993, 0.8011, 0.9969], ["S", 0.398, 0.8022, 0.1169], ["Mo", 0.9002, 0.4681, 0.0567], ["S", 0.5666, 0.1351, 0.9959], ["S", 0.5676, 0.1367, 0.116], ["Mo", 0.0668, 0.8011, 0.058], ["S", 0.7342, 0.4696, 0.9961], ["S", 0.7328, 0.4678, 0.1168], ["Mo", 0.0666, 0.3013, 0.0567], ["S", 0.7369, 0.9678, 0.9981], ["S", 0.7342, 0.9695, 0.1178], ["Hf", 0.6151, 0.1567, 0.7338], ["O", 0.7422, 0.3229, 0.4693], ["Dy", 0.8399, 0.3649, 0.6435], ["Dy", 0.8078, 0.4988, 0.5312], ["Dy", 0.4782, 0.1959, 0.4676], ["O", 0.6681, 0.7881, 0.655], ["O", 0.2159, 0.259, 0.5775], ["O", 0.3269, 0.903, 0.8425], ["Hf", 0.1201, 0.5547, 0.4477], ["Dy", 0.1594, 0.8591, 0.4938], ["O", 0.3856, 0.1256, 0.631], ["Dy", 0.1323, 0.1973, 0.4586], ["O", 0.5726, 0.804, 0.7914], ["O", 0.7345, 0.4854, 0.6169], ["O", 0.4935, 0.6924, 0.5278], ["O", 0.36, 0.8092, 0.6097], ["O", 0.0316, 0.7596, 0.8429], ["O", 0.8058, 0.3306, 0.7302], ["O", 0.2282, 0.5336, 0.6179], ["Hf", 0.0326, 0.4586, 0.3253], ["O", 0.1993, 0.6241, 0.3782], ["Dy", 0.1592, 0.0403, 0.5909], ["O", 0.4266, 0.9576, 0.7254], ["Dy", 0.2179, 0.3423, 0.66], ["O", 0.2216, 0.5674, 0.2861], ["O", 0.3354, 0.044, 0.5354], ["Hf", 0.7443, 0.1613, 0.5071], ["Dy", 0.4626, 0.6784, 0.6106], ["O", 0.9001, 0.5294, 0.3161], ["O", 0.9658, 0.4102, 0.3991], ["Dy", 0.8392, 0.8385, 0.3977], ["O", 0.1693, 0.8457, 0.6743], ["Dy", 0.5017, 0.0756, 0.8777], ["O", 0.7239, 0.6172, 0.4264], ["O", 0.1631, 0.4185, 0.4807], ["O", 0.1362, 0.7989, 0.2324], ["O", 0.7044, 0.8787, 0.4553], ["O", 0.0024, 0.7853, 0.3746], ["O", 0.752, 0.6828, 0.5401], ["O", 0.9269, 0.9487, 0.6053], ["O", 0.5228, 0.7607, 0.2204], ["O", 0.5488, 0.0247, 0.4813], ["Dy", 0.7502, 0.0007, 0.8247], ["Hf", 0.3053, 0.0488, 0.7024], ["O", 0.6852, 0.9901, 0.5637], ["Hf", 0.4914, 0.8111, 0.4718], ["Hf", 0.3492, 0.5884, 0.3527], ["Dy", 0.8266, 0.7198, 0.6257], ["O", 0.7413, 0.6535, 0.2347], ["O", 0.8819, 0.9132, 0.8026], ["O", 0.1657, 0.1188, 0.6822], ["Dy", 0.3772, 0.801, 0.7825], ["Hf", 0.1806, 0.9673, 0.3636], ["O", 0.3312, 0.1102, 0.8899], ["Dy", 0.2557, 0.0305, 0.2467], ["O", 0.1565, 0.6334, 0.7799], ["Dy", 0.9497, 0.7371, 0.2831], ["O", 0.9427, 0.2262, 0.8171], ["O", 0.3696, 0.3233, 0.4411], ["O", 0.1736, 0.9761, 0.7681], ["Dy", 0.0437, 0.1033, 0.7575], ["O", 0.0684, 0.7819, 0.5766], ["Hf", 0.6102, 0.7025, 0.2806], ["O", 0.4803, 0.2208, 0.7305], ["O", 0.4886, 0.7661, 0.3165], ["O", 0.0684, 0.9672, 0.2931], ["O", 0.4479, 0.6502, 0.4226], ["O", 0.9665, 0.274, 0.2977], ["O", 0.9813, 0.612, 0.4707], ["O", 0.5004, 0.5252, 0.3211], ["O", 0.82, 0.0255, 0.7277], ["Hf", 0.1791, 0.9687, 0.845], ["O", 0.0516, 0.9916, 0.5029], ["Dy", 0.7251, 0.7939, 0.7395], ["O", 0.4364, 0.0047, 0.2196], ["Dy", 0.8022, 0.4771, 0.3998], ["Dy", 0.0856, 0.3624, 0.5601], ["O", 0.6555, 0.1258, 0.6589], ["Dy", 0.3317, 0.7893, 0.2615], ["Dy", 0.0406, 0.7339, 0.7409], ["O", 0.8532, 0.7121, 0.7095], ["O", 0.2889, 0.9151, 0.3166], ["Dy", 0.8002, 0.0359, 0.6431], ["Dy", 0.0197, 0.4162, 0.7582], ["O", 0.5776, 0.3177, 0.3877], ["Hf", 0.1454, 0.6788, 0.6213], ["O", 0.2759, 0.0229, 0.4313], ["O", 0.1461, 0.3317, 0.7379], ["O", 0.4437, 0.4798, 0.6409], ["O", 0.7051, 0.2508, 0.5662], ["Dy", 0.5553, 0.5596, 0.4801], ["Hf", 0.421, 0.3429, 0.3649], ["Dy", 0.4938, 0.0271, 0.5892], ["O", 0.044, 0.0641, 0.3895], ["O", 0.025, 0.5629, 0.6831], ["O", 0.9315, 0.1704, 0.5069], ["Dy", 0.8312, 0.9148, 0.5272], ["O", 0.1327, 0.1348, 0.8412], ["O", 0.3065, 0.171, 0.3264], ["O", 0.9728, 0.2585, 0.6344], ["O", 0.2809, 0.7476, 0.4773], ["O", 0.2383, 0.3727, 0.3591], ["O", 0.556, 0.3864, 0.5226], ["O", 0.9886, 0.4984, 0.5759], ["Dy", 0.5073, 0.3498, 0.6041], ["O", 0.6158, 0.9607, 0.897], ["Dy", 0.0925, 0.1813, 0.3106], ["O", 0.7823, 0.8063, 0.3182], ["O", 0.2004, 0.201, 0.2313], ["O", 0.6229, 0.1061, 0.8088], ["H", 0.234, 0.2865, 0.2121], ["H", 0.719, 0.5918, 0.2056], ["H", 0.5362, 0.0638, 0.2231], ["H", 0.5613, 0.7852, 0.1862], ["H", 0.2164, 0.2107, 0.8565], ["H", 0.5864, 0.877, 0.917], ["H", 0.0151, 0.2342, 0.8405], ["H", 0.0699, 0.6992, 0.8503]]}, "definitions": "The barrier for holes is the channel's valence edge less the insulator's, and that for electrons is the insulator's conduction edge less the channel's. By our own rule, the glass's valence edge passes over one filled level for every 20 anions, which in oxides usually puts it 0.2 to 0.7 eV under the highest, and with nitrogen can put it further. Its conduction edge passes over up to as many empty levels that are spread over fewer than ten atoms.", "run_times": ["r²SCAN and HSE06 on the channel in our DFT code, 2 runs (3 to 12 atoms): 8 to 30 s each on 16 vCPUs (AMD EPYC, Intel Xeon).", "melt, quench and vibrations of the glass with PET-MAD, 6 runs (98 atoms): 1,525 to 2,389 s each on 4 vCPUs (AMD EPYC).", "r²SCAN relaxation of the glass in our DFT code, 6 runs (98 atoms): 122 to 829 s each on 16 vCPUs (AMD EPYC).", "levels of the glass in our DFT code, once with HSE06 and twice with dielectric-dependent PBE0, 6 runs (98 atoms): 315 to 816 s each on 16 vCPUs (AMD EPYC, Intel Xeon).", "melt and quench of the film with PET-MAD, 16 runs (118 atoms): 1,806 to 2,232 s each on 4 vCPUs (AMD EPYC).", "relaxation of the sheet on the film with PET-MAD and D3, 16 runs (154 atoms): 450 to 944 s each on 4 vCPUs (AMD EPYC).", "r²SCAN+rVV10 relaxation of the stack in our DFT code, 16 runs (154 atoms): 80 to 267 s each on 16 vCPUs (AMD EPYC, Intel Xeon)."]}